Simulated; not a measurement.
{"formula": "NaLiS", "space_group": "P4/nmm", "property": "relaxed structure and formation energy", "method": {"name": "r²SCAN", "program": "dft", "known_error": "On compounds other than oxides and halides in our tests, it missed measured formation enthalpies by 0.06 eV per atom and volumes by 1.6% on average. Its competing phases and elements may have used one too. Put on one zero, their energies agreed within 0.13 meV per atom in nine of ten, but about one magnetic run in fifty ended in another state."}, "notes": ["A learned potential took the relaxation's first steps, and DFT finished it. No distortion of lower symmetry was looked for, except any that an order of spins or orbitals brings, so the crystal may be unstable against one.", "The hull is built from a list of measured and predicted phases of these elements, in the same method. Most of those were relaxed by a learned potential and then loosely by DFT, which in a few left the potential's cell as it was.", "The formation energy is relative to bcc Na, bcc Li and orthorhombic S₈.", "The gap in r²SCAN is typically 20 to 30% too narrow, by our tests."], "values": {"formation_energy_eV_per_atom": -1.403, "energy_above_hull_meV_per_atom": 0, "cohesive_energy_eV_per_atom": 3.27, "band_gap_eV": 3.88, "gap_is_direct": true, "least_direct_gap_eV": 3.88, "density_g_per_cm3": 1.97, "volume_Å3_per_atom": 17.42, "magnetic_order": "none", "dimensions_of_bonding": 3, "is_polar": false, "nearest_neighbours_Å": {"Li–S": 2.45, "Na–S": 2.81}, "neighbours": {"Na": "5 S (1 at 2.81 and 4 at 2.97 Å) [NaS₅ square pyramid]", "Li": "4 S at 2.45 Å [LiS₄ tetrahedron]", "S": "4 Li at 2.45 Å and 5 Na (1 at 2.81 and 4 at 2.97 Å)"}, "shortest_distances_of_other_pairs_Å": {"Li–Li": 2.84, "Na–Li": 3.04, "Na–Na": 3.43}, "lowest_mixture_of_other_formulas": [{"formula": "Li2S", "space_group": "Fm-3m", "share_of_atoms": 0.5, "formation_energy_eV_per_atom": -1.511, "structure_is_from": "the Materials Project"}, {"formula": "Na2S", "space_group": "Fm-3m", "share_of_atoms": 0.5, "formation_energy_eV_per_atom": -1.274, "structure_is_from": "the Materials Project"}], "energy_above_that_mixture_meV_per_atom": -10}, "structure": {"origin_choice": 2, "cell": {"a": 4.011, "c": 6.495}, "sites": [["Na", "2c", 0.25, 0.25, 0.3509], ["Li", "2a", 0.75, 0.25, 0], ["S", "2c", 0.25, 0.25, 0.783]], "relaxed_in": "r²SCAN", "before_relaxation": {"source": "a calculated one from the Materials Project", "space_group": "P4/nmm", "origin_choice": 2, "cell": {"a": 4.009, "c": 6.479}, "sites": [["Na", "2c", 0.25, 0.25, 0.3514], ["Li", "2a", 0.75, 0.25, 0], ["S", "2c", 0.25, 0.25, 0.7833]]}}, "notes_on_the_results": {"notes": ["Through its 5 S, Na shares edges with 8 Na and 4 Li, and corners with 4 Na (Na–S–Na 146°) and 12 Li. Through its 4 S, Li shares edges with 4 Na and 4 Li, and corners with 12 Na and 4 Li (Li–S–Li 110°).", "Another structure of this formula, one built by analogy with a form of NaLiSe, in space group Pnma, lies 3 meV per atom above the crystal, which counts as a tie, and its volume is about 2% smaller.", "The relaxed crystal is itself among the listed phases, one from the Materials Project, and the Materials Project or the COD lists a sample in its space group.", "No moments survive from a start with parallel spins.", "The band gap is direct, at Γ."]}, "run_times": {"relaxation_and_ground_state": ["r²SCAN single point, 2 runs (6 atoms): 5 s (96 k-points, spin-polarised) and 5 s (384 k-points) on 4 vCPUs (AMD EPYC).", "r²SCAN relaxation (6 atoms, 96 k-points, 5 steps): 6 s on 4 vCPUs (AMD EPYC).", "r²SCAN single point with band energies, 4 runs (6 atoms, 96 k-points): from 4 s (bands at 6 k-points) to 5 s (bands at 4 k-points) on 4 vCPUs (AMD EPYC), summing to 18 s.", "Together these used 2.3 vCPU-minutes."]}}